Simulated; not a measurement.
{"formula": "YPd2GeSi", "space_group": "P4/nmm", "property": "plasma frequency and Fermi velocity", "method": {"name": "r²SCAN", "program": "The DFT code and BoltzTraP2 26.3.1", "known_error": "In our tests on 28 metals, its plasma frequencies missed the measured ones by 13% in the median and were mostly too high, most of all in the magnets Fe and FeSn, at 1.7 and 2.6 times the measured."}, "notes": ["BoltzTraP2 interpolated the bands from 1887 irreducible k-points. The sums over the Fermi surface are at 300 K, without spin–orbit coupling. The plasma frequency is Drude's, unscreened. All electrons are taken to have one mean free path λ, which isn't calculated. Correlations that make electrons heavier are left out."], "values": {"plasma_frequency_eV": 5.13, "rms_fermi_velocity_1e5_m_per_s": 5.88, "resistivity_times_mean_free_path_1e-16_ohm_m2": 11.6, "lowest_plasma_frequency_eV": 4.06, "highest_plasma_frequency_eV": 5.6, "resistivity_times_mean_free_path_along_best_axis_1e-16_ohm_m2": 9.92, "resistivity_times_mean_free_path_along_worst_axis_1e-16_ohm_m2": 17.4}, "structure": {"origin_choice": 2, "cell": {"a": 4.161, "c": 10.236}, "sites": [["Y", "2c", 0.25, 0.25, 0.2452], ["Pd", "2a", 0.75, 0.25, 0], ["Pd", "2c", 0.25, 0.25, 0.6423], ["Ge", "2b", 0.75, 0.25, 0.5], ["Si", "2c", 0.25, 0.25, 0.872]], "relaxed_in": "r²SCAN", "starting_structure": "a calculated one from the Open Quantum Materials Database"}, "ground_state": {"method": "r²SCAN", "program": "dft", "energy_above_hull_meV_per_atom": 44, "magnetic_order": "none"}, "notes_on_the_results": {"notes": ["The plasma frequency is 5.60 eV in the ab plane and 4.06 along c, with a root mean square of 5.13. On their own k-mesh, these sums have 0.52 states per eV and atom at the Fermi level.", "The resistivity times λ is 9.92 × 10⁻¹⁶ Ω m² in the ab plane and 17.4 along c, with a harmonic mean of 11.6.", "The remaining notes are on the crystal's structure and ground state.", "The crystal lies 44 meV per atom above another structure of this formula, one built by analogy with a form of CePd₂GeSi, in space group I4mm."]}, "run_times": {"this_property": ["r²SCAN single point with band energies (10 atoms, 256 k-points, bands at 50 k-points): 14 s on 4 vCPUs (Intel Xeon).", "r²SCAN single point with band energies, 9 runs (10 atoms, 256 k-points): from 9 s (bands at 288 k-points) to 31 s (bands at 126 k-points) on 16 vCPUs, summing to 2.3 min.", "BoltzTraP2, band interpolation and Boltzmann transport, 5 runs (10 atoms, 7 bands): from 6 s (50 irreducible k-points) to 27 s (1,887 irreducible k-points) on 4 vCPUs (Intel Xeon), summing to 56 s.", "Together these used 41 vCPU-minutes."]}}